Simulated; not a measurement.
{"formula": "ScMg2Au", "space_group": "P4mm", "property": "Bader charges", "method": {"name": "r²SCAN, with Bader's analysis of the density", "program": "our DFT code", "known_error": "In our tests on over 100 crystals, our DFT code's and VASP's mean charges of an element differed by 0.01 e in the median, and by about 0.3 e at most, in perchlorates, where our DFT code's match a calculation with all the electrons."}, "notes": ["Sites are numbered by element in the order of the structure's list, and are given only where an element's atoms differ by 0.05 e or more.", "A Bader charge is not an oxidation state: in a salt it's usually smaller, and in an alloy it also counts how the atoms share the space.", "Our own script averages the atoms' charges, and gives any maximum of the density on a bond between two like atoms of a non-metal or metalloid to those atoms.", "Electrons between the atoms, as in an electride, count as an atom's unless the density has a maximum there.", "The values leave out spin–orbit coupling."], "values": {"mean_charges_e": {"Sc": 1.37, "Mg": 0.51, "Au": -2.4}, "charges_of_unlike_sites_e": {"Mg1": 1.4, "Mg2": -0.38}, "mean_basin_volumes_Å3": {"Sc": 13.6, "Mg": 16.3, "Au": 35.6}}, "structure": {"cell": {"a": 3.45, "c": 6.875}, "sites": [["Sc", "1a", 0, 0, 0], ["Mg", "1a", 0, 0, 0.4472], ["Mg", "1b", 0.5, 0.5, 0.7103], ["Au", "1b", 0.5, 0.5, 0.2148]], "relaxed_in": "r²SCAN", "starting_structure": "a calculated one from the Alexandria database"}, "ground_state": {"method": "r²SCAN", "program": "our DFT code", "energy_above_hull_meV_per_atom": 86, "magnetic_order": "none"}, "run_times": {"this_property": ["Our DFT code, r²SCAN single point with Bader charges (4 atoms, 2,560 k-points): 38 s on 4 vCPUs (Intel Xeon)."]}}